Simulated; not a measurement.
{"series": "Pt adatoms on faces of Co", "what_changes": "the face", "about": "These values are gathered from the members' own records, and the series may have further members that aren't given here. A pair of members is compared in the methods that have both. The methods disagree on it if two put it in opposite orders, each by more than any stated margin, and it's otherwise too close to tell if one is within that margin. Signs are counted likewise. A percentage is null where the mean size is within the margin. Agreement between methods doesn't show that they're right.", "quantities": [{"quantity": "barrier for hopping, in the easiest direction, in eV", "methods_and_checks": ["Plane-wave PAW in the DFT code. Sites and paths were searched on a learned potential that was corrected to each member's first method, and were converged in every semilocal one, while any hybrid's values are single points. A barrier for hopping is the highest saddle on the lowest route that was found from the adatom's lowest site to a copy of it, less that site's energy. On flat faces, mostly of metals, r²SCAN+rVV10's barriers have a median error of 26% against 87 measurements, which misses our mark of 20%."], "members": [{"member": "Co(0001)", "RPBE": 0.149, "r²SCAN+rVV10": 0.091}, {"member": "Co(10-10)", "note": "Its own record lists a doubt.", "RPBE": 0.126, "r²SCAN+rVV10": 0.096}, {"member": "fcc Co(100)", "RPBE": 0.724, "r²SCAN+rVV10": 0.809}, {"member": "fcc Co(111)", "RPBE": 0.138, "r²SCAN+rVV10": 0.067}], "agreement": {"margin": 0.02, "r²SCAN+rVV10 against RPBE": {"on_each_member's_sign": {"agree": 4, "disagree": 0}, "on_each_pair's_order": {"agree": 3, "disagree": 0, "too_close_to_tell": 3}, "mean_difference": -0.0185, "mean_absolute_difference_as_percent_of_the_mean_size": 21.5, "mean_absolute_difference_in_changes_between_members_as_percent_of_their_mean_size": 27.5}}}, {"quantity": "adsorption energy, in eV", "methods_and_checks": ["Plane-wave PAW in the DFT code. Sites and paths were searched on a learned potential that was corrected to each member's first method, and were converged in every semilocal one, while any hybrid's values are single points. An adsorption energy is from the clean slab and the free atom, and is negative where the atom binds. Against 26 measured adsorption energies of metal atoms, nearly all on metals, r²SCAN+rVV10's median error is 26% (0.53 eV; always guessing the measured median gives 15%), and it binds too strongly in 21. That misses our mark of 10%."], "members": [{"member": "Co(0001)", "RPBE": -4.396, "r²SCAN+rVV10": -5.374}, {"member": "Co(10-10)", "note": "Its own record lists a doubt.", "RPBE": -4.863, "r²SCAN+rVV10": -5.937}, {"member": "fcc Co(100)", "RPBE": -4.894, "r²SCAN+rVV10": -5.678}, {"member": "fcc Co(111)", "RPBE": -4.459, "r²SCAN+rVV10": -5.477}], "agreement": {"margin": 0.02, "r²SCAN+rVV10 against RPBE": {"on_each_member's_sign": {"agree": 4, "disagree": 0}, "on_each_pair's_order": {"agree": 5, "disagree": 1}, "mean_difference": -0.964, "mean_absolute_difference_as_percent_of_the_mean_size": 20.7, "mean_absolute_difference_in_changes_between_members_as_percent_of_their_mean_size": 47.9}}}, {"quantity": "barrier for exchange with a surface atom, in eV", "methods_and_checks": ["Plane-wave PAW in the DFT code. Sites and paths were searched on a learned potential that was corrected to each member's first method, and were converged in every semilocal one, while any hybrid's values are single points. In an exchange the adatom takes a surface atom's place, and that atom becomes the adatom. On flat faces, mostly of metals, r²SCAN+rVV10's barriers have a median error of 26% against 87 measurements, which misses our mark of 20%."], "members": [{"member": "Co(10-10)", "note": "Its own record lists a doubt.", "RPBE": 0.961, "r²SCAN+rVV10": 0.768}, {"member": "fcc Co(100)", "RPBE": 1.085, "r²SCAN+rVV10": 1.388}], "agreement": {"margin": 0.02, "r²SCAN+rVV10 against RPBE": {"on_each_member's_sign": {"agree": 2, "disagree": 0}, "on_each_pair's_order": {"agree": 1, "disagree": 0}, "mean_difference": 0.055, "mean_absolute_difference_as_percent_of_the_mean_size": 24.2, "mean_absolute_difference_in_changes_between_members_as_percent_of_their_mean_size": 400.0}}}]}